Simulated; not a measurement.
{"formula": "Li4RuSbO6", "space_group": "C2", "property": "band gap", "method": {"name": "HSE06, without phonons or spin–orbit coupling", "program": "dft", "known_error": "In our one test on a magnet of a 4d or 5d metal HSE06's gap was about 2 eV wider than the measured one, and in 44 magnetic insulators of 3d metals it missed by 0.7 eV on average."}, "notes": ["Whether the gap is direct is judged in the zone of the magnetic cell, which is twice as large as the crystal's primitive cell and folds its bands.", "Spin–orbit coupling, which is left out, may change this gap.", "An atomic sphere holds only a third to three quarters of a 4d or 5d ion's spin.", "The remaining notes are on the crystal's structure and ground state.", "The magnetic orders were compared without spin–orbit coupling, which is strong on Ru, and can change which is lowest.", "r²SCAN can choose the wrong magnetic order, or give one to a crystal that really has none."], "structure": {"cell": {"a": 5.25, "b": 8.98, "c": 5.124, "beta": 110.16}, "sites": [["Li", "2a", 0, 0, 0], ["Li", "2a", 0, 0.3185, 0], ["Li", "2a", 0, 0.6849, 0], ["Li", "2b", 0, 0.1678, 0.5], ["Ru", "2b", 0, 0.8356, 0.5], ["Sb", "2b", 0, 0.4986, 0.5], ["O", "4c", 0.2299, 0.6612, 0.7344], ["O", "4c", 0.2422, 0.3431, 0.7372], ["O", "4c", 0.2431, 0.4914, 0.2719]], "relaxed_in": "r²SCAN", "starting_structure": "a calculated one from the Open Quantum Materials Database"}, "values": {"band_gap_eV": 2.28, "gap_type": "direct", "least_direct_gap_eV": 2.28, "band_gap_with_spin_orbit_eV": null, "sizes_of_the_largest_moments_within_atomic_spheres_μB": {"Ru": 0.64}}, "ground_state": {"method": "r²SCAN", "program": "dft", "energy_above_hull_meV_per_atom": 28, "band_gap_eV": 0.71, "band_gap_with_spin_orbit_eV": 0.69, "magnetic_order": "antiferromagnetic"}, "notes_on_the_results": {"notes": ["HSE06 with spin–orbit coupling isn't set up here for magnets. The change that the coupling makes in r²SCAN would leave a gap of 2.26 eV, but what it does to this partly filled shell there needn't hold in HSE06."]}, "run_times": {"this_property": ["HSE06 single point with band energies (24 atoms, 32 k-points, bands at 5 k-points, spin-polarised): 79 s on 16 vCPUs (Intel Xeon)."]}}